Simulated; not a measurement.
{"formula": "Sc2NiPt", "space_group": "Amm2", "property": "relaxed structure and formation energy", "method": {"name": "r²SCAN", "program": "dft", "known_error": "On alloys and other crystals with few anions or none in our tests, it missed measured formation enthalpies by 0.05 eV per atom and volumes by 1.5% on average. Its competing phases and elements may have used any of our builds. Put on one zero, their energies agreed within 0.13 meV per atom in nine of ten, but about one magnetic run in fifty ended in another state."}, "notes": ["A learned potential took the relaxation's first steps, and DFT finished it. No distortion of lower symmetry was looked for, except any that an order of spins or orbitals brings, so the crystal may be unstable against one.", "The values with spin–orbit coupling rest on a further run, with no atom moved. All the others leave it out.", "The hull is built from a list of measured and predicted phases of these elements, in the same method. Most of those were relaxed by a learned potential and then loosely by DFT, which in a few left the potential's cell as it was.", "In our tests the cohesive energies of 22 transition metals missed by 0.4 eV per atom on average, and a compound carries its elements' errors in proportion.", "The states at the Fermi level are averaged over about 0.1 eV.", "A label such as Sc1 counts that element's sites, in the structure's order.", "The formation energy is relative to hcp Sc (ferromagnetic in r²SCAN, unlike the real metal; the moments lower that metal by about 40 meV per Sc atom), ferromagnetic fcc Ni and fcc Pt."], "values": {"formation_energy_eV_per_atom": -0.865, "energy_above_hull_meV_per_atom": 41, "cohesive_energy_eV_per_atom": 5.46, "band_gap_eV": 0.0, "states_at_fermi_level_per_eV_per_atom": 0.74, "unenhanced_sommerfeld_coefficient_mJ_per_K2_per_mol_of_atoms": 1.74, "density_g_per_cm3": 8.09, "volume_Å3_per_atom": 17.63, "magnetic_order": "none", "formation_energy_with_spin_orbit_eV_per_atom": -0.857, "band_gap_with_spin_orbit_eV": 0.0, "states_at_fermi_level_with_spin_orbit_per_eV_per_atom": 0.73, "dimensions_of_bonding": 3, "is_polar": true, "nearest_neighbours_Å": {"Ni–Pt": 2.64, "Sc–Ni": 2.66, "Sc–Pt": 2.7}, "neighbours": {"Sc1": "3 Ni (1 at 2.66 and 2 at 2.77 Å), 4 Pt at 2.80 Å and 8 Sc at 3.45 Å", "Sc2": "3 Pt (1 at 2.70 and 2 at 2.74 Å), 4 Ni at 2.79 Å and 8 Sc at 3.45 Å", "Ni": "2 Pt at 2.64 Å and 7 Sc (1 at 2.66, 2 at 2.77 and 4 at 2.79 Å)", "Pt": "2 Ni at 2.64 Å and 7 Sc (1 at 2.70, 2 at 2.74 and 4 at 2.80 Å)"}, "shortest_distances_of_other_pairs_Å": {"Ni–Ni": 3.45, "Pt–Pt": 3.45}, "lowest_mixture_of_other_formulas": [{"formula": "Sc3Pt2", "space_group": "P-3m1", "share_of_atoms": 0.625, "formation_energy_eV_per_atom": -1.157, "structure_is_from": "OQMD"}, {"formula": "ScNi2", "space_group": "Fd-3m", "share_of_atoms": 0.375, "formation_energy_eV_per_atom": -0.488, "structure_is_from": "the Materials Project"}], "energy_above_that_mixture_meV_per_atom": 41}, "structure": {"cell": {"a": 4.234, "b": 3.448, "c": 9.658}, "sites": [["Sc", "2a", 0, 0, 0], ["Sc", "2b", 0.5, 0, 0.2824], ["Ni", "2a", 0, 0, 0.7245], ["Pt", "2b", 0.5, 0, 0.5621]], "relaxed_in": "r²SCAN", "before_relaxation": {"source": "a calculated one from the Alexandria database", "space_group": "Amm2", "cell": {"a": 4.299, "b": 3.439, "c": 9.714}, "sites": [["Sc", "2a", 0, 0, 0], ["Sc", "2b", 0.5, 0, 0.2826], ["Ni", "2a", 0, 0, 0.7253], ["Pt", "2b", 0.5, 0, 0.5613]]}}, "notes_on_the_results": {"notes": ["Another structure of this formula, one from the Materials Project in space group Fm-3m, lies 40 meV per atom below the crystal. That structure has a formation energy of −0.906 eV per atom and 16.7 Å³ per atom, and is listed with 4 atoms in its primitive cell. On its own mesh of k-points, that structure's gap is zero in r²SCAN.", "No lower state came from starting with parallel or opposed spins."]}, "run_times": {"relaxation_and_ground_state": ["The learned potential PET-OMat, first guess at the structure, which DFT may not use (4 atoms): 7 s on 4 vCPUs (AMD EPYC).", "r²SCAN single point, 11 runs: from 6 s (4 atoms, 480 k-points, light settings) to 68 s (8 atoms, 240 k-points, spin-polarised, light settings) on 4 vCPUs (Intel Xeon), summing to 4.2 min.", "r²SCAN relaxation (4 atoms, 540 k-points, 5 steps): 14 s on 4 vCPUs (Intel Xeon).", "r²SCAN relaxation (4 atoms, 2,940 k-points, 7 steps): 49 s on 16 vCPUs (Intel Xeon).", "r²SCAN single point with band energies (4 atoms, 576 k-points, bands at 490 k-points): 24 s on 4 vCPUs (Intel Xeon).", "r²SCAN single point with density of states (4 atoms, 1,944 k-points): 65 s on 4 vCPUs (Intel Xeon).", "r²SCAN+SOC single point with density of states (4 atoms, 1,944 k-points): 40 s on 16 vCPUs (Intel Xeon).", "Together these used 48 vCPU-minutes."]}}